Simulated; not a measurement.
{"formula": "YRuIrB2", "space_group": "I-4m2", "property": "relaxed structure and formation energy", "method": {"name": "r²SCAN", "program": "dft", "known_error": "On alloys and other crystals with few anions or none in our tests, it missed measured formation enthalpies by 0.05 eV per atom and volumes by 1.5% on average. Its competing phases and elements may have used any of our builds. Put on one zero, their energies agreed within 0.13 meV per atom in nine of ten, but about one magnetic run in fifty ended in another state."}, "notes": ["A learned potential took the relaxation's first steps, and DFT finished it. No distortion of lower symmetry was looked for, except any that an order of spins or orbitals brings, so the crystal may be unstable against one.", "The values with spin–orbit coupling rest on a further run, with no atom moved. All the others leave it out.", "The hull is built from a list of measured and predicted phases of these elements, in the same method. Most of those were relaxed by a learned potential and then loosely by DFT, which in a few left the potential's cell as it was.", "In our tests the cohesive energies of 22 transition metals missed by 0.4 eV per atom on average, and a compound carries its elements' errors in proportion.", "The states at the Fermi level are averaged over about 0.1 eV.", "The formation energy is relative to hcp Y (ferromagnetic in r²SCAN, unlike the real metal; the moments lower that metal by about 40 meV per Y atom), hcp Ru, fcc Ir and α-rhombohedral B."], "values": {"formation_energy_eV_per_atom": -0.704, "energy_above_hull_meV_per_atom": 61, "cohesive_energy_eV_per_atom": 6.69, "band_gap_eV": 0.0, "states_at_fermi_level_per_eV_per_atom": 0.18, "unenhanced_sommerfeld_coefficient_mJ_per_K2_per_mol_of_atoms": 0.43, "density_g_per_cm3": 9.33, "volume_Å3_per_atom": 14.38, "magnetic_order": "none", "formation_energy_with_spin_orbit_eV_per_atom": -0.699, "band_gap_with_spin_orbit_eV": 0.0, "states_at_fermi_level_with_spin_orbit_per_eV_per_atom": 0.2, "dimensions_of_bonding": 3, "is_polar": false, "nearest_neighbours_Å": {"Ir–B": 2.12, "Ru–B": 2.12, "Y–Ru": 3.06}, "neighbours": {"Y": "4 Ru at 3.06 Å, 4 Ir at 3.06 Å and 10 B (8 at 3.16 and 2 at 3.18 Å)", "Ru": "4 B at 2.12 Å, 4 Ir at 2.76 Å and 4 Y at 3.06 Å", "Ir": "4 B at 2.12 Å, 4 Ru at 2.76 Å and 4 Y at 3.06 Å", "B": "2 Ru at 2.12 Å, 2 Ir at 2.12 Å and 5 Y (4 at 3.16 and 1 at 3.18 Å)"}, "shortest_distances_of_other_pairs_Å": {"Y–Y": 3.91, "Ru–Ru": 3.91, "Ir–Ir": 3.91}, "lowest_mixture_of_other_formulas": [{"formula": "Y4Ru5Ir3B8", "space_group": "C2", "share_of_atoms": 0.8, "formation_energy_eV_per_atom": -0.736, "structure_is_from": "our own calculations"}, {"formula": "YIr2B2", "space_group": "Fddd", "share_of_atoms": 0.2, "formation_energy_eV_per_atom": -0.841, "structure_is_from": "the Materials Project"}], "energy_above_that_mixture_meV_per_atom": 53}, "structure": {"cell": {"a": 3.909, "c": 9.408}, "sites": [["Y", "2a", 0, 0, 0], ["Ru", "2c", 0, 0.5, 0.25], ["Ir", "2d", 0, 0.5, 0.75], ["B", "4e", 0, 0, 0.3376]], "relaxed_in": "r²SCAN", "before_relaxation": {"source": "a calculated one from the Alexandria database", "space_group": "I-4m2", "cell": {"a": 3.929, "c": 9.451}, "sites": [["Y", "2a", 0, 0, 0], ["Ru", "2c", 0, 0.5, 0.25], ["Ir", "2d", 0, 0.5, 0.75], ["B", "4e", 0, 0, 0.3388]]}}, "notes_on_the_results": {"notes": ["The crystal lies 61 meV per atom above another structure of this formula, one from our own calculations in space group F222. That structure has a formation energy of −0.765 eV per atom and 14.4 Å³ per atom, and is listed with 10 atoms in its primitive cell. On its own mesh of k-points, that structure's gap is zero in r²SCAN.", "No lower state came from starting with parallel or opposed spins.", "Its electrons could fill whole bands, but these overlap the next by at least 1.06 eV."]}, "run_times": {"relaxation_and_ground_state": ["The learned potential PET-MAD, first guess at the structure, which DFT may not use (5 atoms): 22 s on 4 vCPUs (Intel Xeon).", "r²SCAN single point, 8 runs: from 5 s (5 atoms, 512 k-points, light settings) to 25 s (10 atoms, 256 k-points, spin-polarised, light settings) on 4 vCPUs (AMD EPYC), summing to 92 s.", "r²SCAN single point (10 atoms, 256 k-points, spin-polarised, light settings): 10 s on 16 vCPUs (AMD EPYC).", "r²SCAN relaxation, 2 runs (5 atoms, 6 steps): 13 s (512 k-points) and 20 s (1,200 k-points) on 4 vCPUs (AMD EPYC).", "r²SCAN single point with band energies (5 atoms, 600 k-points, bands at 284 k-points): 20 s on 4 vCPUs (AMD EPYC).", "r²SCAN single point with density of states (5 atoms, 243 k-points, 1,944-point k-mesh for the density of states): 14 s on 4 vCPUs (AMD EPYC).", "r²SCAN+SOC single point with density of states (5 atoms, 243 k-points, 1,944-point k-mesh for the density of states): 10 s on 16 vCPUs (AMD EPYC).", "Together these used 17 vCPU-minutes."]}}